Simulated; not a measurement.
{"formula": "YSc2Rh", "space_group": "Pnma", "property": "electric field gradients and quadrupole couplings", "method": {"name": "r²SCAN", "program": "dft", "known_error": "In our tests on 74 crystals, none a known magnet or with a U, 83 quadrupole couplings lay typically 10% from the measured ones, but small ones can be far off, and in four salts with nearly degenerate d orbitals Fe's Mössbauer splittings were mostly 1.6 to 3 times too large."}, "notes": ["The gradients are for atoms at rest. Vzz is the tensor's principal value of largest size. A coupling is the size of eQVzz/h, for the isotope's tabulated quadrupole moment Q (Stone, IAEA, INDC(NDS)-0833, 2021).", "The gradients are those of the magnetic state, whose order, uneven filling of the orbitals or slight distortion can give a site a gradient or an asymmetry that the structure's symmetry forbids. Where it makes a site's atoms differ, the largest is given. An NQR line leaves out the hyperfine field of that order, which would split it."], "caution": "Some of these results are doubtful; see the notes after them.", "structure": {"cell": {"a": 6.904, "b": 8.939, "c": 6.03}, "sites": [["Y", "4c", 0.0324, 0.25, 0.124], ["Sc", "8d", 0.1735, 0.0625, 0.6652], ["Rh", "4c", 0.3867, 0.25, 0.9196]], "relaxed_in": "r²SCAN", "starting_structure": "a calculated one from the Alexandria database"}, "values": {"sites": {"Y": {"Vzz_1e21_V_per_m2": -4.82, "asymmetry": 0.89}, "Sc": {"Vzz_1e21_V_per_m2": 2.3, "asymmetry": 0.72, "Vzz_axis": "at 76° to its shortest bond (to Rh)", "isotope": "45Sc", "quadrupole_coupling_size_MHz": 12.2, "highest_NQR_line_MHz": 2.48}, "Rh": {"Vzz_1e21_V_per_m2": 12.3, "asymmetry": 0.1}}}, "ground_state": {"method": "r²SCAN", "program": "dft", "energy_above_hull_meV_per_atom": 23, "magnetic_order": "ferromagnetic"}, "notes_on_the_results": {"notes": ["At Y and Rh, a coarser mesh of k-points may change the gradient by up to a quarter, or by 0.04 × 10²¹ V/m² where it is small.", "Where the asymmetry is near 1, Vzz's sign and axis say little.", "The remaining notes are on the crystal's structure and ground state.", "DFT often gives a metal weak moments that the real one lacks, so this one's may not be real."]}, "run_times": {"this_property": ["r²SCAN single point with electric field gradients, 2 runs (16 atoms, spin-polarised): 79 s (240 k-points) and 2.0 min (540 k-points) on 16 vCPUs (AMD EPYC)."]}}